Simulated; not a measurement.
{"step": "CH3OH* → CH3* + OH*", "covered_by": "CO*, 14 in the cell, or 12.5 a nm²", "face": "Mo(110)", "about": "Part of a network of reactions for the thermal atomic layer deposition of Mo on itself. The slab was cut from the crystal at rev-vdW-DF2's lattice (a = 3.149 Å), and is 6.7 Å thick, with its lowest 50% of atoms held. In rev-vdW-DF2's tests of this slab with Cl, CO and an adatom, a finer k-mesh than the energies' moved an energy of adsorption by up to 0.03 eV (1.5%), a wider cell (where the site was the same) by 0.02 eV (0.8%), and more held layers by 0.02 eV (0.9%), where the percentages are of those energies' mean size. ", "method": "Plane-wave PAW DFT in our DFT code. rev-vdW-DF2 made the structures and vibrations, from starts that learned potentials proposed, and r²SCAN+rVV10, optB88-vdW and RPBE are single points on those structures. optB88-vdW is close kin to rev-vdW-DF2, so their agreement shows little. RPBE has no dispersion, so it binds large fragments too weakly, to the slab and to each other. A star marks what is adsorbed. Energies are electronic, with no zero-point energy unless they say so. PET-MAD ran with D3 dispersion. The slab is Mo64, with its lowest 32 atoms held, in a cell of 1.12 nm² by 25 Å, with a dipole correction. Its k-mesh is 2×2 shifted for structures and 3×3 for energies, which are extrapolated from a Gaussian smearing of 0.2 eV. Each energy had a search for lower electronic states. rev-vdW-DF2's also tested for a magnet, and the other methods have spin only where it found one. In a bond or a structure the slab's atoms are marked (s) and the layer's (l), and z is from the slab's highest atom under the layer alone. Atoms count as bonded within 1.22 times the sum of their covalent radii plus 0.1 Å, and hollows of different stacking aren't told apart. Wavenumbers are with the slab held still, so by the reduced mass the stretch of a bond to one of its atoms is too low, by up to about half where that atom is much the lighter. The layer is held still too, so the stretch of a heavy atom's bond to one of its light atoms can be several times too low. The layer's copies are spectators, and whatever the equation names is added to them. Every structure has that same count, which stay whole on the slab but are arranged anew, and its energy is taken against the layer alone, as its own search arranged it, which needn't be the lowest way. What is added can squeeze the spectators into the rest of a small cell, which can cost more than on a wide face at this coverage. Only a metal atom that is added, bare or in a complex, may bond to spectators, and not if one of its ligands is their like. Any other bond to one counts as another species, and so as another step. Whether such a layer would form, or last at a process's temperature, isn't tested here. Each reactant and product is at its lowest found, in a cell of its own with the whole layer.", "the_layer_alone_in_rev-vdW-DF2": {"copies_by_their_bonds": {"C to 1 Mo": 6, "C to 2 Mo": 4, "C to 3 Mo": 4}}, "search": "The learned potential PET-MAD began 18 scans and 40 guesses with the bonds half made, tried tops in 112 further arrangements of the spectators, and refined the lowest. DFT tried 2 of its lowest paths, and a lower one may exist. Moves between sites, of the spectators too, are taken to be faster than the step.", "known_errors": ["Against 15 barriers of small molecules on Ru, Rh, Ir and NiAl, derived from measurements (three are those of functionals that match molecular beams, one of them RPBE), the mean absolute error was 0.41 eV (46% of the mean size) in rev-vdW-DF2, 0.50 (55%) in r²SCAN+rVV10, 0.35 (39%) in optB88-vdW and 0.16 (18%) in RPBE. On average rev-vdW-DF2 put the 7 from the gas 0.56 eV (77%) too low, the 5 splittings on the surface 0.29 eV (31%) too low and the 3 recombinations 0.28 eV (22%) too high. In rev-vdW-DF2, 29 differences between them of over 0.2 eV (0.87 on average) were 58% off, and 86% had the right sign. So rev-vdW-DF2 missed our pass mark (0.2 eV and 25%, with differences under 50% off and 85% right in sign). RPBE met it. Trends between faces are barely tested. No measured case had a halogen, a precursor or a large ligand, or was on Mo or a silicide.", "That check is of clean faces. Among spectators only two values were checked, water's binding among O on Ru and CO's barrier to burning among O on Rh (with 0.44 of a layer, against the measured 0.5), and the mean absolute error was 0.18 eV (20% of the mean size) in rev-vdW-DF2, 0.33 (37%) in r²SCAN+rVV10, 0.18 (21%) in optB88-vdW and 0.27 (30%) in RPBE. These are too few for a pass.", "A lower arrangement may exist. A fragment that is no step's reactant has seldom had such a start.", "Of 161 random states and tops on covered faces, a search twice as long from another seed found one lower by over 0.1 eV for 29 (18%), by 1.12 eV at most, and only a higher one for 25. It found one for 1 of the 2 that had none.", "In 14 random cases with no spin in the narrower cells, VASP's r²SCAN+rVV10 gave the saddles' heights over their two ends within 0.008 eV of this program's on average (1.0% of their mean size), and 0.04 eV at worst."], "outcome": "The top is a saddle that was converged on DFT's forces, with a negative curvature along its mode. DFT relaxations from its two sides gave the structures before and after it. Those could stop at 0.05 eV/Å, so either may be a shelf and no true minimum.", "top_above_the_reactants_eV": {"covered": {"rev-vdW-DF2": 1.27, "r²SCAN+rVV10": 1.26, "optB88-vdW": 1.28, "RPBE": 1.55, "range": "0.29 eV, 22% of their mean size (0.02 eV without RPBE)"}, "clean": {"rev-vdW-DF2": 1.03, "r²SCAN+rVV10": 1.15, "optB88-vdW": 1.02, "RPBE": 1.25}}, "top_above_the_free_molecule_eV": {"covered": {"rev-vdW-DF2": 0.77, "r²SCAN+rVV10": 0.33, "optB88-vdW": 0.87, "RPBE": 2.53, "range": "2.20 eV, 196% of their mean size (0.54 eV without RPBE)", "signs": "agree"}, "clean": {"rev-vdW-DF2": 0.19, "r²SCAN+rVV10": 0.19, "optB88-vdW": 0.15, "RPBE": 0.98}}, "top_above_the_products_eV": {"covered": {"rev-vdW-DF2": 1.99, "r²SCAN+rVV10": 2.39, "optB88-vdW": 1.67, "RPBE": 1.41, "range": "0.98 eV, 53% of their mean size (0.72 eV without RPBE)"}, "clean": {"rev-vdW-DF2": 2.99, "r²SCAN+rVV10": 3.33, "optB88-vdW": 2.93, "RPBE": 2.82}}, "reaction_energy_eV": {"covered": {"rev-vdW-DF2": -0.71, "r²SCAN+rVV10": -1.13, "optB88-vdW": -0.39, "RPBE": 0.15, "range": "1.28 eV, 215% of their mean size (0.74 eV without RPBE)", "signs": "differ, but only by RPBE's"}, "clean": {"rev-vdW-DF2": -1.97, "r²SCAN+rVV10": -2.18, "optB88-vdW": -1.91, "RPBE": -1.57}}, "rise_of_the_top_from_the_clean_face_eV": {"rev-vdW-DF2": 0.59, "r²SCAN+rVV10": 0.14, "optB88-vdW": 0.72, "RPBE": 1.55, "range": "1.41 eV, 188% of their mean size (0.58 eV without RPBE)", "signs": "agree"}, "rates": {"about": "By transition-state theory, at kT/h over the highest in free energy of the top and the two sides, with no tunnelling, diffusion or count of equivalent paths. Where two fragments meet, a constant is per site, and is to be multiplied by both coverages. The adsorbate's atoms vibrate harmonically on a rigid slab, with imaginary modes and those under 50 cm⁻¹ raised to that, which understates the entropy of what is loosely bound. They leave out the layer's own vibrations and the entropy of its arrangements.", "°C": [200, 300, 400], "forward": {"rev-vdW-DF2_zero_point_change_to_the_top_eV": -0.13, "rev-vdW-DF2_prefactor_over_the_top_at_300_°C_per_s": "5.9e+12", "log10_rate_constant_per_s": {"rev-vdW-DF2": [0.6, 2.8, 4.3], "r²SCAN+rVV10": [0.7, 2.8, 4.4], "optB88-vdW": [0.4, 2.7, 4.2], "RPBE": [-2.4, 0.3, 2.2], "range": [3.1, 2.5, 2.2], "range_without_RPBE": [0.3, 0.1, 0.2]}}, "backward": {"rev-vdW-DF2_zero_point_change_to_the_top_eV": 0.0, "rev-vdW-DF2_prefactor_over_the_top_at_300_°C_per_s": "2.7e+13", "log10_rate_constant_per_s": {"rev-vdW-DF2": [-7.8, -4.0, -1.4], "r²SCAN+rVV10": [-12.1, -7.6, -4.4], "optB88-vdW": [-4.4, -1.2, 1.0], "RPBE": [-1.6, 1.1, 2.9], "range": [10.5, 8.7, 7.3], "range_without_RPBE": [7.7, 6.4, 5.4]}}, "from_the_gas": {"about": "Of an ideal gas that is trapped at every collision, and then either leaves or takes this step, on 15 sites a nm². It assumes a free way to where the path begins, which may be a ready hole in the layer, so the real chance may be orders of magnitude lower.", "collisions_per_site_and_s_at_10_Pa": [14000.0, 13000.0, 12000.0], "log10_chance_per_collision_if_the_way_in_is_free": {"rev-vdW-DF2": [-12.3, -10.8, -9.7], "r²SCAN+rVV10": [-7.6, -6.9, -6.4], "optB88-vdW": [-13.3, -11.6, -10.4], "RPBE": [-31.0, -26.2, -22.9], "range": [23.4, 19.3, 16.5], "range_without_RPBE": [5.7, 4.7, 4.0]}}}, "in_rev-vdW-DF2": {"apart": {"CH3OH*": "O to 1 Mo", "CH3*": "C to 3 Mo; H to 1 Mo", "OH*": "O to 3 Mo"}, "along_the_path": {"before": {"eV_against_the_top_on_the_structures_mesh": -1.08, "parting_C1–O5_Å": 1.48, "bonded": "O to 2 Mo"}, "top": {"eV_against_the_top_on_the_structures_mesh": 0.0, "parting_C1–O5_Å": 2.23, "bonded": "O to 2 Mo"}, "after": {"eV_against_the_top_on_the_structures_mesh": -1.55, "parting_C1–O5_Å": 2.74, "bonded": "C to 3 Mo; H to 1 Mo; O to 3 Mo"}}, "at_the_top": {"bonds_to_the_slab_Å": {"O5–Mo(s)": [2.14, 2.21]}, "own_bonds_Å": {"C1–H2": 1.08, "C1–H3": 1.09, "C1–H4": 1.09, "O5–H6": 0.99}, "bader_charge_e": -0.18, "bader_charges_e": {"C1": -0.01, "H2": 0.14, "H3": 0.13, "H4": 0.07, "O5": -1.1, "H6": 0.6}, "work_function_eV": {"the_layer_alone": 6.69, "with_it": 6.52}, "moment_of_the_cell_μB": 0.37, "wavenumbers_cm-1": "293i 99 225 252 304 326 360 511 619 729 916 1011 1369 1382 3024 3205 3230 3341", "to_the_nearest_spectators_Å": ["H6–O(l) 1.97", "H2–O(l) 2.10", "H3–O(l) 2.29"], "structure_Å": "C1 0.00 0.00 3.14; H2 -0.14 -1.02 3.48; H3 -0.64 0.79 3.52; H4 0.96 0.28 2.72; O5 -1.47 -0.33 1.49; H6 -2.09 -0.42 2.26; Mo(s) -1.46 -1.94 -0.02; Mo(s) -2.42 0.64 -0.16; O(l) -3.98 -0.12 2.73; O(l) -0.60 -2.96 2.79; O(l) -2.25 2.20 2.69"}}, "notes": ["The top's structure and vibrations were found without spin. Its single point has spin, which lowers it by 0.02 eV in rev-vdW-DF2.", "In RPBE the reactant lies above the free molecule at this structure, so barriers and rates from that state mean little there."], "run_times": ["a search for a fragment's layers with the learned potential PET-MAD (104 atoms): 2,762 s on 16 vCPUs (AMD EPYC).", "anneals by molecular dynamics, and relaxations with a learned potential, and not DFT (92 atoms): 118 s on one shared H100.", "relaxations with a learned potential, and not DFT (92 atoms): 1 s on one shared H100.", "rev-vdW-DF2 relaxation of a slab in our DFT code, 4 runs (92 atoms): 68 to 89 s each on 16 vCPUs (AMD EPYC).", "rev-vdW-DF2 single point on a slab in our DFT code, with a search for lower electronic states, 4 runs (92 to 98 atoms): 38 to 755 s each on 16 vCPUs (AMD EPYC, Intel Xeon).", "a search for a fragment's poses with the learned potential PET-MAD (70 atoms): 112 s on 16 vCPUs (AMD EPYC).", "a search for a step's saddles with the learned potential PET-MAD, 2 runs (70 to 98 atoms): 973 to 2,857 s each on 16 vCPUs (AMD EPYC).", "a search for a fragment's poses among spectators with the learned potential PET-MAD (98 atoms): 543 s on 16 vCPUs (Intel Xeon).", "rev-vdW-DF2 search for a saddle and its ends in our DFT code, with the learned potential PET-MAD choosing the steps (98 atoms): 1,378 s on 16 vCPUs (Intel Xeon).", "r²SCAN+rVV10 single point on a slab in our DFT code, with a search for lower electronic states, 2 runs (92 to 98 atoms): 168 to 1,209 s each on 16 vCPUs (AMD EPYC, Intel Xeon).", "optB88-vdW single point on a slab in our DFT code, with a search for lower electronic states, 2 runs (92 to 98 atoms): 78 to 500 s each on 16 vCPUs (AMD EPYC, Intel Xeon).", "RPBE single point on a slab in our DFT code, with a search for lower electronic states, 2 runs (92 to 98 atoms): 57 to 240 s each on 16 vCPUs (AMD EPYC).", "rev-vdW-DF2 force constants of an adsorbate by finite differences in our DFT code (98 atoms): 596 s on 16 vCPUs (AMD EPYC)."]}